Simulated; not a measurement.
{"material": "amorphous SiO₂/largely crystalline HfO₂ with an oxide layer of 75% Th and 25% B", "family": "dipole layers between amorphous silica and largely crystalline hafnia", "design": {"dopant": "B", "codopant": "Th", "share": 75}, "added_cations_1e14_per_cm2": {"B": 1.81, "Th": 5.44}, "method": "Learned potentials made this structure. NEP89 quenched the two films, and PET-MAD relaxed them, and then, with every mass set to 25 u, melted the middle of the stack at 5000 K, held it at 3200 K for 4.5 ps, cooled it to 1400 K in 9 ps and then to 100 K, and relaxed it. r²SCAN at 500 eV (PAW, Γ point, dipole correction) then relaxed it for up to 12 steps, towards 0.12 eV/Å. Atoms tagged 0 stayed where the potentials put them, and those tagged 2 moved as one body. The undoped stacks' and crystalline oxides' values were calculated beforehand in the DFT code, with the same PAW files. A threshold shift is the vacuum step of a blank, which is the same stack with a layer of HfO₂, less this stack's.", "check_against_measurements": "This method missed its check: for six elements, differences between mean shifts were 0.32 V off, where 0.25 was allowed and predicting no change gives 0.44. That supports a large change's direction, and not its size. The other quantities are unchecked. No measured shift was compared for B. No measured shift was compared for Th.", "limits": "There is no silicon channel, gate metal or fixed charge, and the layer was put at the interface by hand. The potentials have no explicit long-range electrostatics. PET-MAD's energies favour large dipoles more than r²SCAN's do, so it probably exaggerates differences between layers. The slab's free faces can set its gap. The melt's height is fixed by an assumed volume for each oxide, which the added thickness mostly repeats.", "note": "This is one small glass. Its step scatters from glass to glass by 0.6 to 1.2 V, depending on the layer, so only the mean of many is a prediction. A state's shares are as the DFT code divides it among the atoms, and another division would give other shares.", "zero_of_the_shifts": "The blank only adds HfO₂ to HfO₂, which should shift nothing, yet its vacuum step lies 0.26 ± 0.05 V from that of the stack with no layer, for an unknown cause. So the zero of these shifts is unsure by about that much, and those from the blank were mostly more negative than the measured ones.", "threshold_shift_of_all_cells_V": {"mean": -0.376, "standard_error": 0.064, "cells": 128, "mean_from_the_stack_with_no_layer": -0.111}, "r2SCAN": {"vacuum_step_hafnia_less_silica_eV": -0.979, "slab_gap_eV": 4.068, "highest_filled_state_shares": {"Si": 0.01, "O": 0.94, "Hf": 0.02, "Th": 0.03, "B": 0.0}, "lowest_empty_state_shares": {"Si": 0.0, "O": 0.4, "Hf": 0.56, "Th": 0.04, "B": 0.0}, "threshold_shift_V": -0.548, "largest_force_left_eV_per_angstrom": 0.067, "dopants": {"B": {"effective_coordination_number": 2.95, "oxygen_bond_angstrom": 1.387, "share_of_its_oxygens_on_Si": 0.0, "share_of_its_oxygens_on_Hf": 0.83}, "Th": {"effective_coordination_number": 5.82, "oxygen_bond_angstrom": 2.359, "share_of_its_oxygens_on_Si": 0.19, "share_of_its_oxygens_on_Hf": 0.74}}, "Si_O_Si_bridges": 45, "oxygens_on_one_Si": 6, "O_O_bonds": 0}, "structure_from_the_learned_potentials": {"cell_angstrom": [10.5, 10.5, 30.0], "elements": "Si O O O O O O O O O Si O Si O O Si Si Si O O O O Si O O O O O Si O O Si O O O Si Si O O O O O O O O Si O Si O O Si Si Si O Si Si Si Si O O Si O O Si O O O Si O O Si O O O Hf Hf Hf O O Hf Hf O O O O Hf O O O Hf O O Hf O O O Hf O O Hf Hf Hf O Hf O O O O Hf O Hf O O O Hf Hf O O O O Hf O Hf O Hf O O O O Hf O O O O O O O Hf O O O O Hf Hf O Th O Th O O O Th Th O Th O O O O Th O O O O B B O", "tags": "10111111100010110000100100100100111111000100100010111111100011001100011121121111111122221112121212122121122122222111212221212212122211211121122211111111111111111111111", "positions_angstrom": [[8.659, 5.093, 12.793], [1.604, 3.578, 8.889], [8.813, 1.741, 9.965], [0.184, 3.174, 11.023], [9.101, 4.931, 14.357], [7.973, 9.821, 10.244], [6.698, 0.684, 12.338], [4.866, 5.305, 11.227], [5.303, 9.679, 10.841], [5.848, 6.997, 9.251], [1.526, 3.075, 7.356], [8.261, 9.441, 5.624], [9.323, 2.413, 11.35], [1.726, 1.472, 7.29], [9.801, 6.203, 12.149], [5.556, 1.431, 13.286], [8.939, 3.014, 6.27], [4.393, 4.19, 7.298], [9.164, 0.213, 7.747], [5.529, 4.785, 6.239], [3.627, 1.298, 10.269], [5.599, 0.946, 6.453], [9.341, 0.075, 6.13], [6.287, 2.423, 14.299], [7.541, 5.536, 7.809], [2.897, 3.779, 6.692], [5.649, 3.788, 18.961], [0.413, 10.182, 5.868], [8.28, 0.438, 9.068], [8.748, 0.151, 15.43], [4.138, 5.215, 8.53], [7.196, 8.347, 6.256], [0.699, 5.551, 10.13], [7.162, 8.532, 12.306], [0.578, 0.046, 10.533], [0.686, 0.428, 12.129], [1.282, 9.296, 9.749], [7.281, 5.89, 12.565], [1.435, 9.415, 8.108], [3.192, 10.084, 6.22], [8.231, 4.339, 5.567], [9.806, 1.262, 12.407], [5.116, 2.912, 7.993], [6.744, 0.899, 8.783], [8.613, 6.695, 9.841], [7.1, 5.345, 6.249], [7.702, 2.66, 7.294], [7.386, 6.855, 8.752], [2.777, 9.366, 10.334], [7.171, 6.848, 5.569], [1.288, 4.066, 10.346], [4.624, 6.069, 9.787], [3.212, 2.209, 11.557], [8.485, 3.645, 12.045], [4.073, 10.255, 9.985], [10.086, 6.644, 10.552], [6.805, 9.842, 11.424], [1.708, 10.411, 6.852], [7.702, 8.119, 7.786], [9.097, 1.572, 5.479], [6.609, 7.25, 13.114], [4.953, 7.238, 12.958], [4.488, 10.1, 8.449], [6.295, 1.896, 7.591], [0.377, 8.034, 10.264], [2.038, 1.38, 12.41], [5.653, 8.899, 6.274], [4.717, 10.113, 6.84], [10.487, 3.394, 6.781], [2.632, 3.694, 11.19], [3.862, 6.431, 11.991], [3.494, 7.02, 10.476], [4.74, 6.064, 24.521], [9.485, 7.347, 19.905], [7.772, 7.579, 16.569], [6.179, 9.567, 22.994], [8.9, 4.515, 16.325], [5.752, 1.01, 16.669], [4.805, 5.021, 14.779], [7.584, 0.645, 20.373], [4.977, 9.79, 17.873], [1.343, 7.616, 18.596], [1.323, 1.011, 18.727], [6.369, 6.303, 20.789], [2.299, 6.066, 24.47], [0.929, 2.566, 22.989], [9.991, 9.565, 24.521], [5.064, 0.816, 22.703], [3.901, 5.732, 20.183], [2.269, 4.347, 16.666], [1.246, 5.92, 20.792], [10.313, 7.816, 22.706], [2.49, 0.876, 20.354], [5.065, 7.815, 22.708], [3.302, 10.12, 16.932], [10.315, 4.316, 22.705], [7.723, 0.817, 17.005], [2.299, 2.566, 24.462], [8.944, 9.712, 20.43], [8.845, 4.314, 24.098], [6.182, 2.565, 22.999], [5.547, 5.901, 18.922], [9.991, 6.065, 24.521], [7.637, 7.905, 20.402], [9.56, 6.269, 17.144], [5.064, 4.314, 22.707], [2.34, 0.813, 22.507], [0.447, 9.918, 16.116], [0.93, 6.066, 22.995], [2.299, 9.569, 24.468], [3.592, 4.313, 24.095], [7.55, 2.568, 24.477], [7.592, 4.311, 22.514], [6.42, 9.515, 20.926], [2.565, 4.321, 20.477], [0.006, 6.003, 19.012], [7.592, 0.821, 22.514], [1.656, 4.37, 18.653], [7.591, 7.815, 22.513], [4.74, 9.565, 24.518], [3.593, 0.814, 24.093], [7.887, 2.814, 16.696], [6.179, 6.064, 22.997], [7.052, 5.419, 16.655], [3.594, 7.814, 24.096], [7.549, 9.569, 24.468], [1.364, 9.681, 20.765], [2.342, 4.317, 22.508], [3.829, 10.097, 19.672], [8.844, 7.815, 24.097], [9.993, 2.564, 24.518], [10.313, 0.815, 22.703], [0.228, 3.46, 16.794], [6.238, 2.318, 20.762], [4.74, 2.563, 24.521], [3.909, 2.655, 20.198], [4.496, 7.727, 18.551], [0.054, 2.716, 18.726], [7.55, 6.066, 24.47], [6.649, 0.184, 18.724], [9.419, 8.322, 15.192], [2.342, 7.815, 22.512], [0.929, 9.566, 22.993], [8.845, 0.815, 24.097], [6.802, 7.302, 14.701], [2.593, 0.306, 15.067], [2.775, 8.462, 14.806], [4.398, 6.921, 15.517], [9.04, 1.325, 18.773], [4.522, 0.389, 14.012], [8.577, 9.227, 17.556], [2.926, 7.879, 20.165], [10.459, 9.516, 18.7], [5.945, 8.564, 16.6], [0.964, 7.479, 14.136], [4.548, 2.389, 12.407], [2.517, 6.394, 12.857], [1.184, 2.651, 20.73], [9.46, 4.285, 19.14], [5.529, 3.388, 16.118], [4.06, 5.227, 17.305], [1.905, 5.941, 15.57], [0.907, 9.722, 13.188], [3.121, 2.733, 15.951], [5.303, 2.923, 19.954], [9.688, 9.662, 15.57], [7.107, 7.2, 18.554]]}, "structure_after_r2SCAN": {"cell_angstrom": [10.5, 10.5, 30.0], "elements": "Si O O O O O O O O O Si O Si O O Si Si Si O O O O Si O O O O O Si O O Si O O O Si Si O O O O O O O O Si O Si O O Si Si Si O Si Si Si Si O O Si O O Si O O O Si O O Si O O O Hf Hf Hf O O Hf Hf O O O O Hf O O O Hf O O Hf O O O Hf O O Hf Hf Hf O Hf O O O O Hf O Hf O O O Hf Hf O O O O Hf O Hf O Hf O O O O Hf O O O O O O O Hf O O O O Hf Hf O Th O Th O O O Th Th O Th O O O O Th O O O O B B O", "tags": "10111111100010110000100100100100111111000100100010111111100011001100011121121111111122221112121212122121122122222111212221212212122211211121122211111111111111111111111", "positions_angstrom": [[8.634, 5.129, 12.768], [1.604, 3.578, 8.889], [8.806, 1.752, 9.952], [0.168, 3.215, 10.996], [9.049, 5.028, 14.336], [7.992, 9.787, 10.192], [6.777, 0.749, 12.182], [4.834, 5.32, 11.214], [5.304, 9.685, 10.826], [5.848, 6.997, 9.251], [1.526, 3.075, 7.356], [8.261, 9.441, 5.624], [9.31, 2.447, 11.33], [1.726, 1.472, 7.29], [9.798, 6.219, 12.118], [5.635, 1.471, 13.14], [8.939, 3.014, 6.27], [4.393, 4.19, 7.298], [9.164, 0.213, 7.747], [5.529, 4.785, 6.239], [3.629, 1.318, 10.209], [5.599, 0.946, 6.453], [9.341, 0.075, 6.13], [6.389, 2.477, 14.118], [7.541, 5.536, 7.809], [2.897, 3.779, 6.692], [5.825, 3.894, 18.682], [0.413, 10.182, 5.868], [8.28, 0.438, 9.068], [8.903, 0.39, 15.162], [4.138, 5.215, 8.53], [7.196, 8.347, 6.256], [0.702, 5.586, 10.085], [7.187, 8.56, 12.267], [0.576, 0.11, 10.442], [0.696, 0.476, 12.037], [1.282, 9.316, 9.742], [7.261, 5.912, 12.448], [1.435, 9.415, 8.108], [3.192, 10.084, 6.22], [8.231, 4.339, 5.567], [9.832, 1.299, 12.37], [5.116, 2.912, 7.993], [6.744, 0.899, 8.783], [8.623, 6.702, 9.817], [7.1, 5.345, 6.249], [7.702, 2.66, 7.294], [7.386, 6.855, 8.752], [2.766, 9.393, 10.356], [7.171, 6.848, 5.569], [1.281, 4.1, 10.331], [4.619, 6.077, 9.773], [3.234, 2.249, 11.485], [8.481, 3.679, 12.023], [4.071, 10.264, 9.981], [10.088, 6.666, 10.531], [6.824, 9.849, 11.363], [1.708, 10.411, 6.852], [7.702, 8.119, 7.786], [9.097, 1.572, 5.479], [6.584, 7.264, 13.016], [4.938, 7.33, 12.843], [4.488, 10.1, 8.449], [6.295, 1.896, 7.591], [0.369, 8.069, 10.275], [2.058, 1.415, 12.338], [5.653, 8.899, 6.274], [4.717, 10.113, 6.84], [10.487, 3.394, 6.781], [2.629, 3.728, 11.161], [3.842, 6.474, 11.938], [3.491, 7.053, 10.411], [4.959, 6.199, 24.199], [9.672, 7.45, 19.625], [7.868, 7.781, 16.323], [6.398, 9.702, 22.672], [8.96, 4.637, 16.364], [5.784, 1.168, 16.454], [4.806, 5.187, 14.61], [7.773, 0.794, 20.059], [5.126, 9.98, 17.589], [1.515, 7.778, 18.28], [1.485, 1.167, 18.412], [6.602, 6.414, 20.464], [2.518, 6.201, 24.148], [1.148, 2.701, 22.667], [10.21, 9.701, 24.198], [5.283, 0.952, 22.381], [4.11, 5.855, 19.881], [2.325, 4.373, 16.37], [1.459, 6.063, 20.46], [10.532, 7.951, 22.384], [2.674, 0.998, 20.038], [5.284, 7.95, 22.385], [3.386, 10.166, 16.729], [10.534, 4.452, 22.383], [7.794, 0.975, 16.708], [2.518, 2.702, 24.14], [9.131, 9.848, 20.1], [9.064, 4.45, 23.776], [6.401, 2.701, 22.677], [5.815, 6.006, 18.601], [10.21, 6.201, 24.198], [7.845, 8.067, 20.11], [9.674, 6.525, 16.871], [5.284, 4.45, 22.384], [2.559, 0.949, 22.185], [0.532, 9.97, 15.852], [1.149, 6.202, 22.672], [2.518, 9.705, 24.145], [3.812, 4.449, 23.773], [7.769, 2.704, 24.154], [7.812, 4.447, 22.192], [6.614, 9.656, 20.622], [2.772, 4.458, 20.149], [0.209, 6.194, 18.668], [7.811, 0.956, 22.192], [1.75, 4.468, 18.38], [7.81, 7.951, 22.191], [4.959, 9.7, 24.196], [3.812, 0.949, 23.77], [7.896, 2.958, 16.489], [6.398, 6.2, 22.674], [7.051, 5.559, 16.717], [3.813, 7.949, 23.774], [7.768, 9.704, 24.145], [1.566, 9.8, 20.429], [2.562, 4.453, 22.186], [4.026, 10.189, 19.425], [9.063, 7.95, 23.775], [10.212, 2.7, 24.196], [10.532, 0.95, 22.38], [0.329, 3.508, 16.522], [6.422, 2.446, 20.471], [4.959, 2.698, 24.199], [4.082, 2.752, 19.895], [4.619, 7.752, 18.102], [0.219, 2.847, 18.48], [7.769, 6.202, 24.147], [6.796, 0.358, 18.449], [9.387, 8.522, 14.903], [2.561, 7.951, 22.19], [1.148, 9.701, 22.671], [9.064, 0.95, 23.775], [6.811, 7.264, 14.595], [2.679, 0.358, 14.856], [2.817, 8.523, 14.623], [4.389, 7.072, 15.478], [9.192, 1.497, 18.503], [4.638, 0.385, 13.831], [8.717, 9.453, 17.261], [3.144, 7.979, 19.84], [10.624, 9.683, 18.363], [6.124, 8.855, 16.296], [0.954, 7.545, 14.019], [4.583, 2.429, 12.309], [2.472, 6.402, 12.742], [1.353, 2.782, 20.433], [9.541, 4.478, 18.584], [5.56, 3.515, 15.872], [4.071, 5.208, 17.086], [1.929, 6.045, 15.442], [0.93, 9.739, 13.039], [3.208, 2.764, 15.654], [5.476, 3.032, 19.661], [9.744, 9.827, 15.309], [7.226, 7.511, 18.297]]}, "run_times": ["melt and quench of 2 cells with the learned potential PET-MAD, 64 runs (167 atoms): 2,367 to 5,486 s each on 4 vCPUs (AMD EPYC, Intel Xeon).", "r²SCAN relaxation, 128 runs (167 atoms): 151 to 1,305 s each on 16 vCPUs (AMD EPYC, Intel Xeon).", "HSE06 single point, 4 runs (167 atoms): 779 to 1,494 s each on 16 vCPUs (AMD EPYC, Intel Xeon)."]}